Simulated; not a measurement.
{"formula": "Cs5I4F", "space_group": "I4", "property": "Bader charges", "method": {"name": "r²SCAN+rVV10, with Bader's analysis of the density", "program": "our DFT code", "known_error": "In our tests on over 100 crystals, our DFT code's and VASP's mean charges of an element differed by 0.01 e in the median, and by about 0.3 e at most, in perchlorates, where our DFT code's match a calculation with all the electrons."}, "notes": ["A Bader charge is not an oxidation state: in a salt it's usually smaller, and in an alloy it also counts how the atoms share the space.", "Our own script averages the atoms' charges, and gives any maximum of the density on a bond between two like atoms of a non-metal or metalloid to those atoms.", "The values leave out spin–orbit coupling.", "The remaining notes are on the crystal's structure and ground state.", "The gap of a halide in r²SCAN+rVV10 is typically 25 to 35% too narrow, by our tests.", "With spin–orbit coupling a gap in r²SCAN+rVV10 is usually too narrow, so it needn't be nearer the real one than the gap without."], "structure": {"cell": {"a": 11.448, "c": 7.559}, "sites": [["Cs", "2a", 0, 0, 0], ["Cs", "8c", 0.0892, 0.2534, 0.4191], ["I", "8c", 0.0811, 0.3066, 0.9151], ["F", "2a", 0, 0, 0.3747]], "relaxed_in": "r²SCAN+rVV10", "starting_structure": "a calculated one from the Alexandria database"}, "values": {"mean_charges_e": {"Cs": 0.82, "I": -0.81, "F": -0.89}, "mean_basin_volumes_Å3": {"Cs": 40.8, "I": 62.3, "F": 21.0}}, "ground_state": {"method": "r²SCAN+rVV10", "program": "our DFT code", "energy_above_hull_meV_per_atom": 83, "magnetic_order": "none"}, "notes_on_the_results": {"notes": ["The basins leave out 4% of the cell, where the density is under 0.001 electrons per bohr³."]}, "run_times": {"this_property": ["Our DFT code, r²SCAN+rVV10 single point with Bader charges (10 atoms, 96 k-points): 62 s on 4 vCPUs (Intel Xeon)."]}}